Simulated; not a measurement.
{"step": "SiI3OH* → SiI2OH* + I*", "face": "hexagonal MoSi₂(10-11)", "about": "Part of a network of reactions for the thermal atomic layer deposition of MoSi2 on itself. The slab was cut from the crystal at rev-vdW-DF2's lattice (a = 4.612, c = 6.600 Å), and is 6.8 Å thick, with its lowest 45% of atoms held and Si outermost. In rev-vdW-DF2 it had the lowest surface energy, by only 0.7%, of 24 endings of 6 low-index faces that aren't polar, each in its smallest cell, at chemical potentials midway between those of the film's equilibria with its two neighbouring solids. In rev-vdW-DF2's tests of this slab with Cl, CO and an adatom, a finer k-mesh than the energies' moved an energy of adsorption by up to 0.02 eV (1.5%), a wider cell (where the site was the same) by 0.02 eV (1.3%), and more held layers by 0.03 eV (2.0%), where the percentages are of those energies' mean size. The solid MoSi2 of a cycle's reactions is the usual form, against which this one's static energy is +0.028 eV an atom in rev-vdW-DF2. The film is taken to be this form of the crystal, though it may grow in another, or be amorphous.", "method": "Plane-wave PAW DFT in our DFT code. rev-vdW-DF2 made the structures and vibrations, from starts that learned potentials proposed, and r²SCAN+rVV10, optB88-vdW and RPBE are single points on those structures. optB88-vdW is close kin to rev-vdW-DF2, so their agreement shows little, and RPBE has no dispersion, so it binds large fragments too weakly. A star marks what is adsorbed. Each fragment is alone in its cell on a clean face, where a film that grows is crowded and rough. Energies are electronic, with no zero-point energy unless they say so. The slab is Mo18Si42, with its lowest 27 atoms held, in a cell of 1.07 nm² by 25 Å, with a dipole correction. Its k-mesh is 2×2 shifted for structures and 3×3 for energies, which are extrapolated from a Gaussian smearing of 0.2 eV. Each energy had a search for lower electronic states. rev-vdW-DF2's also tested for a magnet, and the other methods have spin only where it found one. Wavenumbers are with the slab held still, so by the reduced mass the stretch of a bond to one of its atoms is too low, by up to about half where that atom is much the lighter. Reactants and products are each at their lowest found, and apart, from runs that aren't among those timed here. For a metal complex that any cycle doses, a whole silane, H2, O2, O3 and N2O, that is only among the forms in which it lands from the gas. Free molecules and solids were relaxed in rev-vdW-DF2 too, in cells and meshes of their own, and each method has one cutoff for them and the slab. Atoms count as bonded within 1.22 times the sum of their covalent radii plus 0.1 Å, and hollows of different stacking aren't told apart.", "search": "The learned potential PET-MAD began 18 scans and 40 guesses with the bonds half made, and refined the lowest, which it also tried at 24 other places. Another learned potential climbed from 32 copies of the lowest tops. DFT tried 4 of the lowest paths, and a lower one may exist. Moves between sites and conformers are taken to be faster than the step. One calculator jumped between all these structures, which is the likely cause of any warning on its trajectory's energy.", "known_errors": ["Against 15 barriers of small molecules on Ru, Rh, Ir and NiAl, derived from measurements (three are those of functionals that match molecular beams, one of them RPBE), the mean absolute error was 0.41 eV (46% of the mean size) in rev-vdW-DF2, 0.50 (55%) in r²SCAN+rVV10, 0.35 (39%) in optB88-vdW and 0.16 (18%) in RPBE. On average rev-vdW-DF2 put the 7 from the gas 0.56 eV (77%) too low, the 5 splittings on the surface 0.29 eV (31%) too low and the 3 recombinations 0.28 eV (22%) too high. In rev-vdW-DF2, 29 differences between them of over 0.2 eV (0.87 on average) were 58% off, and 86% had the right sign. So rev-vdW-DF2 missed our pass mark (0.2 eV and 25%, with differences under 50% off and 85% right in sign). RPBE met it. Trends between faces are barely tested. No measured case had a halogen, a precursor or a large ligand, or was on Mo or a silicide.", "A random 162 steps were searched again on PET-MAD alone, about three times as hard and from another seed. In rev-vdW-DF2 its top was over 0.1 eV lower (about 14% of a typical barrier) in 24, and that much higher in 11. Only 10 of the lower ones were converged saddles that lead to the products, and those were at most 0.5 eV lower.", "As a test of the program alone, VASP made r²SCAN+rVV10 single points on the same structures for 1099 steps of smaller fragments without spin. Its barriers differed from our DFT code's by a mean 0.004 eV (0.6% of their mean size), and by at most 0.03."], "outcome": "The top is a saddle that was converged on DFT's forces, with a negative curvature along its mode. DFT relaxations from its two sides gave the structures before and after it. Those could stop at 0.05 eV/Å, so either may be a shelf and no true minimum.", "top_above_the_reactants_eV": {"r²SCAN+rVV10": 0.71, "optB88-vdW": 0.69, "RPBE": 0.9}, "top_above_the_free_molecule_eV": {"r²SCAN+rVV10": -0.13, "optB88-vdW": -0.24, "RPBE": 1.09, "signs": "differ, but only by RPBE's"}, "reaction_energy_eV": {"rev-vdW-DF2": -1.55, "r²SCAN+rVV10": -1.68, "optB88-vdW": -1.39, "RPBE": -0.91, "range": "0.77 eV, 56% of their mean size (0.29 eV without RPBE)", "signs": "agree"}, "rates": {"about": "By transition-state theory, at kT/h over the highest in free energy of the top and the two sides, with no tunnelling, diffusion or count of equivalent paths. Where two fragments meet, a constant is per site, and is to be multiplied by both coverages. The adsorbate's atoms vibrate harmonically on a rigid slab, with imaginary modes and those under 50 cm⁻¹ raised to that, which understates the entropy of what is loosely bound.", "°C": [200, 300, 400], "forward": {"rev-vdW-DF2_zero_point_change_to_the_top_eV": -0.01, "rev-vdW-DF2_prefactor_over_the_top_at_300_°C_per_s": "2.0e+12", "log10_rate_constant_per_s": {"rev-vdW-DF2": [5.9, 7.0, 7.8], "r²SCAN+rVV10": [4.9, 6.2, 7.1], "optB88-vdW": [5.1, 6.4, 7.3], "RPBE": [2.8, 4.5, 5.7], "range": [3.1, 2.5, 2.1], "range_without_RPBE": [1.0, 0.8, 0.7]}}, "backward": {"rev-vdW-DF2_zero_point_change_to_the_top_eV": -0.02, "rev-vdW-DF2_prefactor_over_the_top_at_300_°C_per_s": "7.9e+12", "log10_rate_constant_per_s": {"rev-vdW-DF2": [-10.0, -6.0, -3.2], "r²SCAN+rVV10": [-12.3, -7.9, -4.8], "optB88-vdW": [-9.1, -5.3, -2.6], "RPBE": [-6.2, -2.8, -0.5], "range": [6.1, 5.1, 4.3], "range_without_RPBE": [3.2, 2.6, 2.2]}}, "from_the_gas": {"about": "Of an ideal gas that is trapped at every collision, and then either leaves or takes this step, on 15 sites a nm².", "collisions_per_site_and_s_at_10_Pa": [3900.0, 3600.0, 3300.0], "log10_chance_per_collision": {"rev-vdW-DF2": [-4.1, -4.4, -4.5], "r²SCAN+rVV10": [-5.0, -5.0, -5.1], "optB88-vdW": [-3.8, -4.1, -4.2], "RPBE": [-17.9, -15.7, -14.1], "range": [14.1, 11.6, 9.9], "range_without_RPBE": [1.2, 0.9, 0.9]}}}, "in_rev-vdW-DF2": {"apart": {"SiI3OH*": "no bond to the slab", "I*": "I to 1 Mo and 1 Si", "SiI2OH*": "O to 1 Si; Si to 1 Mo and 1 Si"}, "along_the_path": {"before": {"eV_against_the_top_on_the_structures_mesh": -0.35, "parting_Si3–I4_Å": 2.46, "bonded": "no bond to the slab"}, "top": {"eV_against_the_top_on_the_structures_mesh": 0.0, "parting_Si3–I4_Å": 2.62, "bonded": "O to 1 Si; I to 1 Mo and 1 Si"}, "after": {"eV_against_the_top_on_the_structures_mesh": -0.67, "parting_Si3–I4_Å": 4.06, "bonded": "O to 1 Si; Si to 1 Si; I to 1 Mo and 2 Si"}}, "at_the_top": {"bonds_to_the_slab_Å": {"O1–Si(s)": [2.13], "I4–Mo(s)": [2.94], "I4–Si(s)": [3.1]}, "own_bonds_Å": {"O1–H2": 0.99, "O1–Si3": 1.72, "Si3–I4": 2.62, "Si3–I5": 2.46, "Si3–I6": 2.49}, "bader_charge_e": -0.2, "bader_charges_e": {"O1": -1.45, "H2": 0.59, "Si3": 1.69, "I4": -0.21, "I5": -0.38, "I6": -0.43}, "work_function_eV": {"clean": 5.07, "with_it": 4.59}, "d_band_centre_of_the_bonded_atoms_when_clean_eV": -0.1, "largest_move_of_a_slab_atom_Å": 0.33, "wavenumbers_cm-1": "43i 14 22 23 44 51 62 87 95 157 202 241 296 339 382 652 956 3426", "structure_Å": "O1 0.00 0.00 1.45; H2 0.81 -0.53 1.62; Si3 -0.31 1.21 2.62; I4 0.44 3.57 1.79; I5 -2.57 0.89 3.54; I6 1.38 0.63 4.35; Si(s) -0.45 -0.41 -0.59; Mo(s) 0.26 3.68 -1.15; Si(s) 1.37 5.93 0.01"}}, "notes": ["SiI3OH* is taken as it lands from the gas, with no full bond from its Si to the slab. A form with one may be much lower, and may be the one in which it lands on another face.", "In RPBE the reactant lies above the free molecule at this structure, so that method's rates here mean little."], "notes_on_the_results": {"doubts": ["I* moves an atom of the slab by 0.85 Å, so it doesn't simply lie on the face as that was cut."]}, "run_times": ["a search for a fragment's poses with the learned potential PET-MAD (66 atoms): 543 s on 16 vCPUs (AMD EPYC).", "a search for a step's saddles with the learned potential PET-MAD (66 atoms): 716 s on 16 vCPUs (Intel Xeon).", "rev-vdW-DF2 search for a saddle and its ends in our DFT code, with the learned potential PET-MAD choosing the steps, 2 runs (66 atoms): 338 to 1,009 s each on 16 vCPUs (AMD EPYC, Intel Xeon).", "rev-vdW-DF2 relaxation of a slab in our DFT code (60 atoms): 35 s on 16 vCPUs (Intel Xeon).", "rev-vdW-DF2 single point on a slab in our DFT code, with a search for lower electronic states, 3 runs (60 to 66 atoms): 21 to 389 s each on 16 vCPUs (AMD EPYC, Intel Xeon).", "r²SCAN+rVV10 single point on a slab in our DFT code, with a search for lower electronic states, 2 runs (60 to 66 atoms): 62 to 94 s each on 16 vCPUs (AMD EPYC, Intel Xeon).", "optB88-vdW single point on a slab in our DFT code, with a search for lower electronic states, 2 runs (60 to 66 atoms): 22 to 38 s each on 16 vCPUs (AMD EPYC, Intel Xeon).", "RPBE single point on a slab in our DFT code, with a search for lower electronic states, 2 runs (60 to 66 atoms): 31 to 33 s each on 16 vCPUs (Intel Xeon).", "searches for saddles and their ends with a learned potential, and not DFT (66 atoms): 21 s on one shared H100.", "rev-vdW-DF2 force constants of an adsorbate by finite differences in our DFT code (66 atoms): 356 s on 16 vCPUs (AMD EPYC)."]}